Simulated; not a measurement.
{"formula": "NpI2Br", "space_group": "C2/m", "property": "magnetic ground state among collinear orders", "method": {"name": "r²SCAN+rVV10", "program": "dft", "known_error": "On compounds of Ce, Yb and the actinides in our tests, it told rightly whether a magnet has a net moment or is an antiferromagnet in 29 of 41, and gave moments to 30 of 43 that have no magnetic order."}, "notes": ["The moments are spins alone, and a site's is that within a sphere whose radius is about 0.4 of its atom's shortest bond.", "The values with spin–orbit coupling rest on a further run, with no atom moved and the spins started along c. All the others leave it out. A small change in an actinide's spin doesn't show that the coupling matters little.", "A partly filled 5f shell has several states in r²SCAN, and a calculation can end in one that is up to 0.1 eV per atom above the lowest, with another gap and another ranking of the magnetic orders.", "The moments on neptunium are the spins alone, without the orbital moment, which opposes the spin and is usually as large or larger. The real moments on neptunium, and their order, may be quite different, or they may vanish.", "r²SCAN puts the filled 5f levels of neptunium too high and the empty ones too low, so the real gap may be much wider than r²SCAN's, as it was by 1.5 to 2 eV in our tests of three dioxides.", "With spin–orbit coupling a gap in r²SCAN+rVV10 is usually too narrow, so it needn't be nearer the real one than the gap without."], "caution": "Some of these results are doubtful; see the notes after them.", "structure": {"cell": {"a": 7.254, "b": 12.9, "c": 4.515, "beta": 127.38}, "sites": [["Np", "2a", 0, 0, 0], ["I", "4h", 0, 0.1664, 0.5], ["Br", "2d", 0, 0.5, 0.5]], "relaxed_in": "r²SCAN+rVV10", "starting_structure": "a calculated one from the Alexandria database"}, "values": {"magnetic_order": "ferromagnetic", "kind_of_order_is_decided_in_this_method": false, "net_moment_μB_per_formula_unit": 4.0, "magnetisation_T": 0.28, "site_moments_μB": {"Np": 3.76}, "with_spin_orbit": {"sizes_of_spin_moments_μB": {"Np": 3.63}, "net_spin_moment_μB_per_formula_unit": 3.88}, "without_it_on_the_same_k_points": {"sizes_of_spin_moments_μB": {"Np": 3.76}, "net_spin_moment_μB_per_formula_unit": 4.0}, "list_of_orders": [{"order": "parallel spins", "energy_meV_per_magnetic_atom": 0}, {"order": "spins opposed in none of the Np–Np pairs at 4.52 Å, none at 5.77 Å and 2/3 at 7.40 Å", "energy_meV_per_magnetic_atom": 0.1}, {"order": "spins opposed in none of the Np–Np pairs at 4.52 Å, all at 5.77 Å and 2/3 at 7.40 Å", "energy_meV_per_magnetic_atom": 0.7}, {"order": "spins opposed in half of the Np–Np pairs at 4.52 Å, all at 5.77 Å and 1/3 at 7.40 Å", "energy_meV_per_magnetic_atom": 2.2}]}, "ground_state": {"method": "r²SCAN+rVV10", "program": "dft", "energy_above_hull_meV_per_atom": 82}, "notes_on_the_results": {"notes": ["By their coarse meshes of k-points, the list's energies can be several meV off.", "The crystal's relaxation began in space group P-1 with 4 atoms in the primitive cell, and ended within 0.03 Å of the higher symmetry of space group C2/m.", "The magnetic order is undecided, since the lowest states are too close to rank with confidence. One of them has opposed spins and no net moment, and the values are for another. The pairs that Br bridges at over 140° are Np–Br–Np at 5.77 Å (180°).", "This is the lowest state found from 11 collinear starts. The list's distances and energies, per Np, are from rougher runs with fewer k-points, on the structure relaxed from parallel spins. With the two compared states relaxed and with the full k-points, the best other state lies 0.1 meV per Np higher. The gap depends on the order: in r²SCAN+rVV10 and on the same k-points, another state, with opposed spins and no net moment, has a gap that is 0.11 eV wider. In the rougher runs, an opposed order at +2.2 meV per Np has a gap in r²SCAN+rVV10 that is 0.32 eV wider than parallel spins'. The list leaves out further states, from +3.3 up."]}}